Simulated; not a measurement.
{"formula": "Hf6Fe5Cu", "space_group": "Immm", "property": "orbital make-up of the electronic states", "method": {"name": "r²SCAN, with Löwdin's projections of the states", "program": "our DFT code", "known_error": "In our tests on 61 crystals, our DFT code and VASP agreed within 0.05 eV on a centre and 1 point on a share nine times in ten, but another choice of orbitals often changes a share by 10 to 60% of itself, and typically moves a centre by 0.1 eV, or by 0.3 for an early metal's d and 0.7 for a metal's p."}, "notes": ["Our DFT code projects the states on free atoms' orbitals, made orthogonal by Löwdin's method, and our own script averages over energy, so counts and shares are approximate.", "A shell's centre is the mean energy of the middle 80% of its filled states, over all its element's atoms, and its marks are the means around their 10% and 90% points. Its count includes its share of the bonds, so a formally empty shell has one too.", "Energies are from the Fermi level, and states are counted down to −12 eV, or −17 for Hf 5d. A shell may have gaps between its marks, so its centre is a mean and needn't be a level. Weight in a distant band can pull a mark far out, and the centre too.", "Densities of states are of both spins, and are converged to about 5%, except beside narrow peaks and in dips. Those at the Fermi level are averaged over about 0.1 eV, so beside a steep edge they take in its tail.", "The rest of the states lies in shells that aren't named, such as most elements' outer s, or in no orbital, as between the atoms. Most metals' empty p shells aren't projected on, so their neighbours' counts and shares take in part of that weight.", "These states are calculated without spin–orbit coupling, which would split Hf 5d.", "The remaining notes are on the crystal's structure and ground state.", "r²SCAN puts the magnetic metals Cr, Fe and Co too low in energy beside many of their compounds, so one that has been made can seem unstable, most of all where that element is among its competing phases.", "r²SCAN can give a metal moments that are too large, or that the real one lacks, and can choose the wrong order."], "structure": {"cell": {"a": 4.481, "b": 6.247, "c": 13.44}, "sites": [["Hf", "4g", 0, 0.2454, 0], ["Hf", "8l", 0, 0.2518, 0.3313], ["Fe", "2b", 0, 0.5, 0.5], ["Fe", "4i", 0, 0, 0.1664], ["Fe", "4j", 0.5, 0, 0.3332], ["Cu", "2c", 0.5, 0.5, 0]], "relaxed_in": "r²SCAN", "starting_structure": "a calculated one from the Alexandria database"}, "values": {"filled_shells": {"Hf 5d": {"electrons_per_atom": 3.2, "centre_eV": -2.35, "lower_mark_eV": -4.3, "upper_mark_eV": -0.7}, "Fe 3d": {"electrons_per_atom": 6.9, "centre_eV": -1.62, "lower_mark_eV": -3.1, "upper_mark_eV": -0.7}, "Cu 3d": {"electrons_per_atom": 9.6, "centre_eV": -3.67, "lower_mark_eV": -4.2, "upper_mark_eV": -2.4}}, "states_at_the_fermi_level_per_eV_per_atom": 0.43, "mean_states_per_eV_per_atom_in_ranges_from_the_fermi_level": {"−1.5 to 0 eV": 1.41, "−0.3 to 0 eV": 0.6, "0 to 0.3 eV": 0.48, "0 to 1.5 eV": 0.65}, "shares_at_the_fermi_level_percent": {"Hf 5d": 44, "Fe 3d": 31, "Cu 3d": 3, "the rest": 21}, "states_at_the_fermi_level_per_eV_per_atom_of_its_element": {"Hf 5d": 0.38, "Fe 3d": 0.32, "Cu 3d": 0.17}}, "ground_state": {"method": "r²SCAN", "program": "our DFT code", "energy_above_hull_meV_per_atom": 78, "magnetic_order": "antiferromagnetic"}, "notes_on_the_results": {"notes": ["Within 1.5 eV of the Fermi level the density of states, per eV and atom and averaged over about 0.1 eV, is highest (2.57) at −1.35 eV. It stays above half of that from −2.03 to −0.68 eV, which reaches beyond those 1.5 eV. Within 1.5 eV of the Fermi level it is lowest (0.42) at +0.05 eV."]}, "run_times": {"this_property": ["Our DFT code, r²SCAN single point with density of states (24 atoms, 144 k-points, 825-point k-mesh for the density of states, spin-polarised): 9.9 min on 16 vCPUs (Intel Xeon)."]}}